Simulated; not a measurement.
{"material": "amorphous SiO₂/largely crystalline HfO₂ with an oxide layer of 50% Ga and 50% Sc", "family": "dipole layers between amorphous silica and largely crystalline hafnia", "design": {"dopant": "Ga", "codopant": "Sc", "share": 50}, "added_cations_1e14_per_cm2": {"Ga": 3.63, "Sc": 3.63}, "method": "Learned potentials made this structure. NEP89 quenched the two films, and PET-MAD relaxed them, and then, with every mass set to 25 u, melted the middle of the stack at 5000 K, held it at 3200 K for 4.5 ps, cooled it to 1400 K in 9 ps and then to 100 K, and relaxed it. r²SCAN at 500 eV (PAW, Γ point, dipole correction) then relaxed it for up to 12 steps, towards 0.12 eV/Å. Atoms tagged 0 stayed where the potentials put them, and those tagged 2 moved as one body. The undoped stacks' and crystalline oxides' values were calculated beforehand in the DFT code, with the same PAW files. A threshold shift is the vacuum step of a blank, which is the same stack with a layer of HfO₂, less this stack's.", "check_against_measurements": "This method missed its check: for six elements, differences between mean shifts were 0.32 V off, where 0.25 was allowed and predicting no change gives 0.44. That supports a large change's direction, and not its size. The other quantities are unchecked. No measured shift was compared for Ga. Measured with Sc alone, in other stacks: −0.05 V for a whole film of its oxide, with fixed charge taken out (Adachi et al., ECS Transactions 11(4), 157, 2007).", "limits": "There is no silicon channel, gate metal or fixed charge, and the layer was put at the interface by hand. The potentials have no explicit long-range electrostatics. PET-MAD's energies favour large dipoles more than r²SCAN's do, so it probably exaggerates differences between layers. The slab's free faces can set its gap. The melt's height is fixed by an assumed volume for each oxide, which the added thickness mostly repeats.", "note": "This is one small glass. Its step scatters from glass to glass by 0.6 to 1.2 V, depending on the layer, so only the mean of many is a prediction. A state's shares are as the DFT code divides it among the atoms, and another division would give other shares.", "zero_of_the_shifts": "The blank only adds HfO₂ to HfO₂, which should shift nothing, yet its vacuum step lies 0.26 ± 0.05 V from that of the stack with no layer, for an unknown cause. So the zero of these shifts is unsure by about that much, and those from the blank were mostly more negative than the measured ones. This layer's mean shift is negative from the blank and positive from the stack with no layer, so the calculation doesn't show which way it moves a threshold.", "threshold_shift_of_all_cells_V": {"mean": -0.052, "standard_error": 0.061, "cells": 126, "mean_from_the_stack_with_no_layer": 0.207}, "r2SCAN": {"vacuum_step_hafnia_less_silica_eV": -1.737, "slab_gap_eV": 4.143, "highest_filled_state_shares": {"O": 0.95, "Si": 0.0, "Hf": 0.03, "Ga": 0.0, "Sc": 0.02}, "lowest_empty_state_shares": {"O": 0.46, "Si": 0.0, "Hf": 0.53, "Ga": 0.0, "Sc": 0.0}, "threshold_shift_V": 0.447, "largest_force_left_eV_per_angstrom": 0.047, "dopants": {"Ga": {"effective_coordination_number": 3.74, "oxygen_bond_angstrom": 1.837, "share_of_its_oxygens_on_Si": 0.57, "share_of_its_oxygens_on_Hf": 0.36}, "Sc": {"effective_coordination_number": 4.62, "oxygen_bond_angstrom": 2.067, "share_of_its_oxygens_on_Si": 0.67, "share_of_its_oxygens_on_Hf": 0.39}}, "Si_O_Si_bridges": 38, "oxygens_on_one_Si": 20, "O_O_bonds": 0}, "structure_from_the_learned_potentials": {"cell_angstrom": [10.5, 10.5, 29.0], "elements": "O Si O Si O O O Si Si Si Si O O O O O O O Si O O O O O O O O Si Si O O O Si Si Si Si O O O O O Si O Si Si O O Si O O O Si Si Si O O Si O O O O O O O O O O Si Si O O Si O O O Hf Hf O O O O Hf Hf O O Hf O O O Hf Hf O Hf O O O O O O Hf Hf Hf O Hf Hf O O O O O O O O O Hf Hf Hf O O O O Hf Hf O O O Hf O O Hf O Hf Hf O Hf O O O O Hf O O O O Ga Ga Sc O O Sc Sc Sc O Ga O O O O O O O Ga O O", "tags": "00011100100010000111001100100010110000110000111000011111110011111011111012211122112222122111112111222211121111111112222122222211112121212212222211111111111111111111", "positions_angstrom": [[5.39, 8.342, 5.968], [2.246, 3.444, 6.052], [2.34, 6.485, 8.036], [3.606, 8.84, 11.086], [9.112, 5.186, 10.85], [6.485, 6.977, 13.74], [1.194, 2.421, 5.334], [0.856, 8.887, 6.55], [7.766, 4.468, 10.243], [4.861, 2.137, 6.666], [2.404, 6.354, 6.407], [0.125, 1.775, 7.659], [9.564, 9.399, 10.654], [1.341, 10.381, 6.113], [5.27, 7.155, 8.284], [6.27, 3.005, 6.678], [5.158, 4.375, 8.527], [3.209, 3.853, 9.96], [2.089, 1.001, 11.107], [5.052, 5.782, 16.737], [3.773, 2.955, 5.759], [7.704, 4.504, 8.562], [0.527, 0.512, 15.14], [3.816, 4.494, 12.504], [3.962, 6.274, 6.038], [1.108, 8.76, 8.148], [2.523, 7.982, 10.244], [6.443, 4.4, 7.531], [5.823, 9.786, 6.582], [7.312, 9.922, 5.993], [7.342, 0.396, 10.404], [1.628, 7.661, 5.812], [3.71, 6.631, 16.213], [6.749, 1.758, 11.094], [0.986, 2.712, 8.639], [5.941, 8.342, 9.139], [6.418, 5.698, 6.539], [5.719, 9.681, 8.21], [3.268, 10.418, 10.854], [3.579, 8.414, 12.685], [4.353, 1.982, 8.218], [0.433, 1.247, 6.156], [5.031, 0.62, 6.108], [8.786, 10.09, 6.545], [6.387, 9.797, 16.594], [5.085, 8.487, 10.523], [6.929, 8.855, 15.445], [1.553, 7.498, 9.049], [9.752, 8.802, 6.282], [9.444, 0.815, 5.694], [1.853, 4.984, 5.717], [2.706, 3.935, 11.486], [0.138, 5.121, 10.359], [7.686, 7.708, 14.527], [1.056, 0.435, 12.211], [2.724, 2.331, 11.928], [1.33, 9.83, 15.945], [5.358, 2.411, 10.47], [0.121, 3.906, 9.286], [8.699, 10.322, 8.161], [7.506, 8.361, 9.498], [6.535, 5.24, 10.924], [2.488, 5.96, 17.116], [0.403, 6.582, 9.711], [1.512, 1.653, 9.762], [2.088, 3.343, 7.651], [1.28, 4.704, 11.475], [8.326, 9.794, 9.685], [4.516, 3.146, 9.316], [7.85, 2.914, 10.754], [6.245, 1.564, 12.612], [5.295, 6.881, 6.682], [9.186, 8.637, 19.258], [7.806, 0.578, 23.662], [7.477, 9.328, 21.848], [5.637, 5.826, 19.184], [7.684, 10.023, 19.213], [10.462, 5.968, 18.292], [10.246, 0.583, 23.611], [4.949, 9.334, 21.652], [0.043, 4.512, 15.885], [2.151, 5.697, 19.091], [1.115, 4.078, 22.137], [2.554, 4.077, 23.664], [4.996, 7.582, 23.61], [8.951, 5.828, 23.237], [1.065, 7.454, 19.972], [7.805, 4.078, 23.666], [2.228, 2.328, 21.849], [10.448, 2.289, 19.419], [9.003, 5.339, 16.884], [6.007, 0.347, 20.019], [0.066, 2.366, 16.131], [9.387, 3.417, 18.017], [2.555, 0.577, 23.663], [3.481, 0.977, 14.028], [6.083, 4.182, 13.855], [0.874, 0.597, 20.108], [7.478, 2.329, 21.85], [3.7, 5.827, 23.238], [3.701, 9.326, 23.237], [6.365, 4.079, 22.138], [1.914, 8.916, 14.722], [7.74, 2.308, 17.474], [0.898, 9.389, 19.062], [2.227, 9.328, 21.849], [6.291, 4.104, 20.016], [6.269, 7.606, 20.071], [0.698, 7.363, 12.535], [3.87, 4.471, 19.227], [1.103, 4.049, 19.935], [7.843, 6.008, 18.653], [8.538, 1.314, 19.346], [2.733, 0.032, 16.395], [4.764, 2.662, 19.578], [1.114, 0.578, 22.138], [8.951, 2.328, 23.239], [10.246, 4.083, 23.607], [10.2, 2.335, 21.653], [1.183, 2.91, 14.306], [7.806, 7.578, 23.663], [1.115, 7.578, 22.135], [8.951, 9.328, 23.238], [2.555, 7.576, 23.661], [10.199, 9.337, 21.651], [10.199, 5.837, 21.652], [4.612, 8.938, 19.562], [5.258, 0.273, 15.988], [8.66, 2.053, 15.801], [9.384, 6.69, 19.713], [2.228, 5.826, 21.849], [3.746, 1.745, 16.807], [6.365, 7.578, 22.137], [3.9, 7.005, 19.275], [6.364, 0.577, 22.137], [3.029, 6.212, 14.698], [7.478, 5.827, 21.851], [10.246, 7.583, 23.608], [7.291, 4.186, 16.656], [3.7, 2.327, 23.239], [4.95, 2.334, 21.655], [4.995, 4.082, 23.61], [4.996, 0.579, 23.609], [4.949, 5.836, 21.653], [1.646, 1.25, 13.749], [5.784, 4.402, 15.651], [3.944, 9.652, 14.796], [2.84, 9.44, 19.034], [8.671, 8.489, 13.511], [2.023, 4.372, 15.412], [4.733, 2.587, 13.37], [5.67, 5.632, 12.607], [0.317, 1.22, 17.78], [2.145, 7.506, 13.551], [4.107, 8.155, 16.131], [3.382, 1.626, 18.749], [4.307, 3.244, 15.427], [5.665, 2.366, 17.786], [5.976, 9.082, 18.024], [2.098, 2.954, 16.775], [0.621, 9.028, 17.123], [9.866, 8.512, 12.195], [8.452, 6.715, 15.583], [7.604, 0.165, 17.287]]}, "structure_after_r2SCAN": {"cell_angstrom": [10.5, 10.5, 29.0], "elements": "O Si O Si O O O Si Si Si Si O O O O O O O Si O O O O O O O O Si Si O O O Si Si Si Si O O O O O Si O Si Si O O Si O O O Si Si Si O O Si O O O O O O O O O O Si Si O O Si O O O Hf Hf O O O O Hf Hf O O Hf O O O Hf Hf O Hf O O O O O O Hf Hf Hf O Hf Hf O O O O O O O O O Hf Hf Hf O O O O Hf Hf O O O Hf O O Hf O Hf Hf O Hf O O O O Hf O O O O Ga Ga Sc O O Sc Sc Sc O Ga O O O O O O O Ga O O", "tags": "00011100100010000111001100100010110000110000111000011111110011111011111012211122112222122111112111222211121111111112222122222211112121212212222211111111111111111111", "positions_angstrom": [[5.39, 8.342, 5.968], [2.246, 3.444, 6.052], [2.34, 6.485, 8.036], [3.604, 8.89, 11.048], [9.088, 5.201, 10.834], [6.415, 7.168, 13.602], [1.194, 2.421, 5.334], [0.856, 8.887, 6.55], [7.736, 4.502, 10.236], [4.861, 2.137, 6.666], [2.404, 6.354, 6.407], [0.125, 1.775, 7.659], [9.546, 9.536, 10.625], [1.341, 10.381, 6.113], [5.27, 7.155, 8.284], [6.27, 3.005, 6.678], [5.158, 4.375, 8.527], [3.166, 3.891, 9.905], [2.111, 1.031, 11.064], [4.916, 5.993, 16.636], [3.773, 2.955, 5.759], [7.704, 4.504, 8.562], [0.409, 0.718, 14.996], [3.782, 4.593, 12.42], [3.962, 6.274, 6.038], [1.108, 8.76, 8.148], [2.518, 8.004, 10.241], [6.443, 4.4, 7.531], [5.823, 9.786, 6.582], [7.312, 9.922, 5.993], [7.266, 0.449, 10.368], [1.628, 7.661, 5.812], [3.573, 6.826, 16.099], [6.699, 1.797, 11.102], [0.986, 2.712, 8.639], [5.941, 8.342, 9.139], [6.418, 5.698, 6.539], [5.719, 9.681, 8.21], [3.306, 10.472, 10.798], [3.536, 8.544, 12.656], [4.353, 1.982, 8.218], [0.433, 1.247, 6.156], [5.031, 0.62, 6.108], [8.786, 10.09, 6.545], [6.262, 10.039, 16.447], [5.077, 8.481, 10.522], [6.775, 9.072, 15.305], [1.553, 7.498, 9.049], [9.752, 8.802, 6.282], [9.444, 0.815, 5.694], [1.853, 4.984, 5.717], [2.671, 4.006, 11.427], [0.105, 5.145, 10.332], [7.575, 7.935, 14.412], [1.076, 0.461, 12.157], [2.675, 2.403, 11.87], [1.207, 10.031, 15.799], [5.286, 2.464, 10.515], [0.121, 3.906, 9.286], [8.699, 10.322, 8.161], [7.498, 8.393, 9.526], [6.507, 5.316, 10.868], [2.339, 6.17, 16.981], [0.377, 6.601, 9.68], [1.539, 1.64, 9.713], [2.088, 3.343, 7.651], [1.253, 4.775, 11.452], [8.282, 9.854, 9.676], [4.484, 3.161, 9.306], [7.789, 2.957, 10.764], [6.217, 1.612, 12.626], [5.295, 6.881, 6.682], [9.026, 8.915, 19.089], [7.629, 0.868, 23.499], [7.301, 9.618, 21.685], [5.479, 6.099, 19.016], [7.514, 10.277, 19.081], [10.313, 6.24, 18.132], [10.07, 0.872, 23.448], [4.773, 9.624, 21.489], [-0.099, 4.716, 15.735], [2.004, 5.978, 18.957], [0.939, 4.368, 21.974], [2.378, 4.366, 23.501], [4.82, 7.872, 23.447], [8.775, 6.118, 23.074], [0.89, 7.745, 19.815], [7.629, 4.368, 23.503], [2.052, 2.618, 21.686], [10.289, 2.548, 19.262], [8.882, 5.566, 16.748], [5.832, 0.645, 19.857], [-0.087, 2.564, 15.946], [9.231, 3.674, 17.89], [2.379, 0.867, 23.5], [3.38, 1.2, 13.995], [6.026, 4.346, 13.767], [0.725, 0.882, 19.956], [7.301, 2.619, 21.687], [3.524, 6.117, 23.075], [3.525, 9.616, 23.074], [6.189, 4.369, 21.976], [1.795, 9.118, 14.581], [7.593, 2.553, 17.338], [0.717, 9.689, 18.884], [2.051, 9.618, 21.686], [6.137, 4.383, 19.851], [6.095, 7.89, 19.914], [0.609, 7.489, 12.479], [3.717, 4.744, 19.082], [0.933, 4.336, 19.787], [7.692, 6.291, 18.504], [8.383, 1.556, 19.214], [2.602, 0.219, 16.276], [4.611, 2.924, 19.407], [0.938, 0.868, 21.975], [8.775, 2.618, 23.076], [10.07, 4.373, 23.444], [10.024, 2.625, 21.49], [1.023, 3.114, 14.117], [7.63, 7.868, 23.5], [0.939, 7.868, 21.972], [8.774, 9.618, 23.075], [2.379, 7.866, 23.498], [10.023, 9.627, 21.489], [10.023, 6.126, 21.489], [4.436, 9.226, 19.398], [5.128, 0.501, 15.839], [8.498, 2.301, 15.663], [9.235, 6.965, 19.547], [2.051, 6.116, 21.686], [3.605, 1.958, 16.637], [6.189, 7.868, 21.974], [3.738, 7.284, 19.109], [6.188, 0.867, 21.974], [2.937, 6.377, 14.583], [7.302, 6.117, 21.688], [10.07, 7.873, 23.445], [7.155, 4.437, 16.545], [3.524, 2.617, 23.076], [4.774, 2.623, 21.492], [4.819, 4.372, 23.447], [4.82, 0.869, 23.446], [4.773, 6.126, 21.491], [1.559, 1.454, 13.636], [5.65, 4.616, 15.543], [3.832, 9.837, 14.678], [2.658, 9.699, 18.89], [8.584, 8.73, 13.434], [1.869, 4.571, 15.24], [4.717, 2.73, 13.295], [5.608, 5.786, 12.508], [0.138, 1.437, 17.632], [2.06, 7.674, 13.471], [3.961, 8.35, 16.019], [3.23, 1.894, 18.581], [4.183, 3.472, 15.291], [5.516, 2.615, 17.62], [5.815, 9.353, 17.875], [1.94, 3.132, 16.574], [0.47, 9.238, 16.961], [9.833, 8.697, 12.176], [8.34, 6.961, 15.472], [7.467, 0.411, 17.144]]}, "run_times": ["melt and quench of 2 cells with the learned potential PET-MAD, 64 runs (164 atoms): 2,582 to 6,351 s each on 4 vCPUs (AMD EPYC, Intel Xeon).", "r²SCAN relaxation, 127 runs (164 atoms): 113 to 1,102 s each on 16 vCPUs (AMD EPYC, Intel Xeon).", "HSE06 single point, 4 runs (164 atoms): 692 to 893 s each on 16 vCPUs (AMD EPYC, Intel Xeon)."]}